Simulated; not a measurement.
{"formula": "C6H8MnO4S2", "space_group": "P2_12_12", "property": "piezoelectric response", "method": {"name": "r²SCAN+rVV10, from the Berry phases and stresses of strained cells, the Born charges and the vibrations at Γ, at 0 K, with those charges from Berry phases, and with the electronic permittivity in HSE06, in its magnetic order", "program": "dft", "known_error": "In our tests of r²SCAN on three crystals like wurtzite, d₃₃ was 2 to 20% from the measured one, and a soft crystal's coefficients, or those whose electrons' and atoms' parts largely cancel, can be much further off; none of those tests was on a magnet."}, "notes": ["Perturbation theory here doesn't take r²SCAN with spin, so the electronic permittivity, on which k² and g rest in part, is HSE06's. In our tests HSE06's electronic permittivity was 5% below the measured one in MnO, and 7 to 25% below PBEsol+U's in four oxides. The H nuclei's zero-point motion is left out, and can change the response greatly where a hydrogen bond is short or a group of atoms turns easily.", "The coefficients are the independent ones of one domain, in Voigt's notation, with x along a and y in the plane of a and b. e is for a held strain, and d for a free crystal. Both change sign in the inverted crystal.", "The remaining notes are on the crystal's structure and ground state.", "Without a U, the gap in r²SCAN+rVV10 of a compound with moments on an open d shell can be several times too narrow.", "r²SCAN+rVV10 can choose the wrong magnetic order, or give one to a crystal that really has none."], "caution": "Some of these results are doubtful; see the notes after them.", "values": {"largest_longitudinal_e_C_per_m2": 0.02, "largest_longitudinal_d_pC_per_N": 0.3, "largest_shear_d_pC_per_N": null, "size_of_hydrostatic_d_pC_per_N": 0.0, "largest_longitudinal_g_mV_m_per_N": null, "largest_thickness_coupling_k2_percent": 0.0, "largest_shear_thickness_coupling_k2_percent": 0.7, "largest_clamped_film_e31f_C_per_m2": 0.09, "largest_harvesting_figure_GPa": 0.23, "e_C_per_m2": {"e14": -0.08, "e25": 0.05, "e36": 0.08}, "d_pC_per_N": null, "elastic_constants_GPa": {"C11": 24.6, "C12": 24.4, "C13": 12.6, "C22": 73.2, "C23": 19.4, "C33": 41.2, "C44": 12.1, "C55": 14.4, "C66": 16.9}}, "structure": {"cell": {"a": 5.537, "b": 9.276, "c": 8.091}, "sites": [["Mn", "2a", 0, 0, 0.0146], ["H", "4c", 0.0141, 0.2916, 0.4046], ["H", "4c", 0.162, 0.6214, 0.2539], ["H", "4c", 0.1774, 0.9315, 0.5487], ["H", "4c", 0.2422, 0.0815, 0.4236], ["C", "4c", 0.0528, 0.7171, 0.2777], ["C", "4c", 0.1338, 0.9832, 0.431], ["C", "4c", 0.16, 0.2887, 0.1579], ["O", "4c", 0.2061, 0.1866, 0.0619], ["O", "4c", 0.2205, 0.9046, 0.834], ["S", "4c", 0.2464, 0.8731, 0.2623]], "relaxed_in": "r²SCAN+rVV10", "starting_structure": "a measured one from the Crystallography Open Database"}, "ground_state": {"method": "r²SCAN+rVV10", "program": "dft", "energy_above_hull_meV_per_atom": 157, "magnetic_order": "antiferromagnetic"}, "notes_on_the_results": {"notes": ["Strain coefficients, for a free crystal, as calculated but too unsure to count: d₁₄ = −6.9, d₂₅ = 3.6 and d₃₆ = 5.0 pC/N.", "The longitudinal e is largest in size along (x, y, z) = (0.58, 0.58, 0.58), at +0.02 C/m². Of that, −0.08 comes from the electrons with the atoms held, and +0.10 from the atoms' shifts, to which the vibration at 235 cm⁻¹ (44% Mn, 23% C and 17% O, by kinetic energy) gives +0.09.", "A plate's most nearly longitudinal thickness vibration has a coupling k² of under 0.1%, however the plate is cut. A shear thickness vibration's k² is up to 0.7%, with the normal along (x, y, z) = (0.00, 0.67, 0.75). Its motion is along (x, y, z) = (1.00, 0.00, 0.00), with an e of 0.07 C/m² in size and a stiffness at zero field of 15.5 GPa. The static permittivity along that normal is 4.5.", "In a film that its substrate holds in the plane, the transverse coefficient e₃₁,f, which is the charge on its faces for a stretch in the plane, is up to 0.09 C/m² in size, with the film's normal along (x, y, z) = (0.87, 0.23, 0.43). With that normal, e₃₁,f is −0.09 C/m² for a stretch along (x, y, z) = (−0.46, 0.69, 0.56), against +0.07 for one across that. Of the −0.09, −0.01 comes from the electrons with the atoms held, and −0.08 from the atoms' shifts, which follow the vibration at 235 cm⁻¹ (44% Mn, 23% C and 17% O, by kinetic energy). The harvesting figure e₃₁,f²/ε is up to 0.23 GPa, with the normal along (x, y, z) = (0.86, 0.21, 0.47), where the film's relative permittivity is 4.2.", "The strain coefficients d are too unsure to count one by one, since together they would change by more than a quarter with C₁₁, C₂₂, … C₆₆ each 1 GPa stiffer and the vibrations stiffer by their likely error. Most of that change comes from the vibrations, the lowest of which is at 73 cm⁻¹. So stiffened, a plate's largest voltage coefficient g would be 19.6 mV m/N and the largest shear coefficient would be 4.2 pC/N. The largest longitudinal d is less sensitive, and is 0.3 pC/N in size, with the field along (x, y, z) = (0.58, 0.58, 0.58). The crystal isn't polar, so an equal pressure on all sides gives no polarisation.", "No total e here reaches 0.1 C/m², and two programs' values can differ by 0.02 C/m², so e and the figures that follow from it are rough.", "Those oversensitive figures came out as follows: a plate's largest g 8.2 mV m/N and the largest shear coefficient 6.9 pC/N.", "For comparison, the crystal was relaxed again and calculated wholly in PBEsol, with a U of 3.9 eV on Mn, without dispersion forces. Its volume there is 8.5% larger. Its gap on the k-mesh is then 3.76 eV. That gives a largest longitudinal e of 0.01 C/m² and d of 1.4 pC/N, though a small error in the forces would change that d by more than a quarter. That relaxation, and any run in PBEsol with phonons or Berry phases, count in this record's times, but not in its values.", "The remaining notes are on the crystal's structure and ground state.", "Its volume ends 5% smaller than in the measured structure from which it began. The calculation leaves out thermal and zero-point expansion."]}, "run_times": {"this_property": ["r²SCAN+rVV10 finite-difference Γ-point phonons with their ground state (42 atoms, 24 k-points, spin-polarised): 17 min on 16 vCPUs (AMD EPYC).", "r²SCAN+rVV10 single point with Berry-phase polarisation, 71 runs (42 atoms, spin-polarised): from 13 s (36 k-points) to 37 s (45 k-points) on 16 vCPUs, summing to 22 min.", "HSE06 single point (42 atoms, 8 k-points, spin-polarised): 42 s on 16 vCPUs (AMD EPYC).", "HSE06 DFPT permittivity and Born charges with their ground state (42 atoms, 8 k-points, further k-points of its own for the field's response, spin-polarised): 4.0 min on 32 vCPUs (AMD EPYC).", "PBEsol+U single point (42 atoms, 24 k-points, spin-polarised): 27 s on 4 vCPUs (AMD EPYC).", "PBEsol+U relaxation, 3 runs (42 atoms, spin-polarised): from 14 s (24 k-points, 2 steps) to 29 s (24 k-points, 11 steps) on 16 vCPUs (AMD EPYC), summing to 70 s.", "PBEsol+U single point with band energies, 3 runs (42 atoms, 90 k-points, spin-polarised): from 23 s (bands at 20 k-points) to 42 s (bands at 75 k-points) on 16 vCPUs (AMD EPYC), summing to 99 s.", "PBEsol+U DFPT Γ-point phonons, permittivity and Born charges with their ground state (42 atoms, 24 k-points, further k-points of its own for the field's response, spin-polarised): 3.5 min on 16 vCPUs (AMD EPYC).", "PBEsol+U single point with Berry-phase polarisation, 7 runs (42 atoms, 36 k-points, spin-polarised): 9 to 19 s each on 16 vCPUs, summing to 96 s.", "Together these used 15 vCPU-hours."]}}